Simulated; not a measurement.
{"material": "Ho on InAlAs₂(001)", "family": "semiconductors under one contact", "design": {"semiconductor": "InAlAs2", "face": "(001)", "contact": "Ho"}, "name": "Ho on InAlAs₂(001)", "semiconductor": "InAlAs2", "semiconductor_face": "(001)", "contact": "Ho", "contact_structure": "hcp", "contact_space_group": "P6_3/mmc", "spin": "none, so any magnetic order is left out", "terminating_element": null, "segregated_element": null, "method": "Periodic cells of alternating semiconductor and contact, each with two interfaces and its own orientation of the contact, which takes the strain. The learned potential PET-MAD chose each cell's endings and arrangement. Our DFT code then relaxed all but the semiconductor's middle in r²SCAN (PAW, 480 eV). A barrier joins r²SCAN's Fermi level to the bulk's HSE06 band edges through the electrostatic potential in that middle, with spin–orbit coupling in the valence edge. It and the interface energy are means of the cell's two interfaces. The interface energy is against the bulk semiconductor and the strained contact, whose strain energy is the learned potential's, at the chemical potentials given, which are in the middle of any range that is left free, and against the pure element for any added atoms. That with no reservoir has each cell at the potentials that favour it least, of those that the two crystals allow with the difference between the two mixed elements held as given. A relaxation has settled once its forces are under 0.12 eV/Å and the next step promises under 0.03 eV, or once they are under 0.35 eV/Å and two steps have gained under 0.03 eV.", "check_against_measurements": {"summary": "The calculated electron barriers were compared with 84 published values, for cleanly laid metals and a few silicides on 16 semiconductors, and their difference between two semiconductors under one contact was 0.42 eV off (root mean square), or 0.38 eV without two partly finished cases. Diamond, SiC, GaN and ZnO were then set aside, as their barriers had been 0.6 to 1.2 eV off in separate checks of changing the contact, and on the other eleven it was 0.30 eV off, against 0.58 eV for predicting none, with barriers that were 0.16 eV too low on average, and nearly 0.4 eV on ZnS, ZnTe and CdTe. The difference between two contacts on one III–V crystal was worse than predicting none, and so was that between two nitrides or other such compounds on Si or Ge. On Ge, counting a later comparison, six of the seven contacts that were calculated under 0.35 eV measure 0.49 to 0.60. The ordered alloys, InAs, GaSb, AlSb, AlP, BP, BAs, BeTe, CdSe, the polar faces of CdS, compound contacts on any of these but Si and Ge, hole barriers, interface energies and the effect of changing the face are unchecked.", "properties": {"electron barrier": {"bar": "missed, with an error in a change of 0.42 eV, against a bar of 0.40 and 1.50 for predicting no change, once two partly finished cases are counted", "least_change_taken_as_resolved": "0.45 eV"}}, "failed": {"a barrier's change between two contacts on one III–V crystal": "an error in a change of 0.22 eV, against a bar of 0.40 and 0.17 for predicting no change", "a barrier's change between two nitrides or other such compounds on Si or Ge": "an error in a change of 0.36 eV, against a bar of 0.40 and 0.26 for predicting no change"}}, "known_limit": "Where our DFT code holds a lanthanide's 4f shell in the core, it uses pslibrary's PAW files with an added f projector. That projector was set by agreement with VASP, so a repeat in VASP isn't wholly independent.", "notes": ["arsenic's chemical potential is against its layers as r²SCAN relaxed them, which lie much further apart than in grey arsenic", "the 4f electrons of Ho are held in the core, as for a trivalent atom", "every interface is clean and at 0 K; the search lets the outer 3 to 4 Å of each crystal mix, which for a reactive metal can take up most or all of the contact, as that may be only 11 Å thick", "the search is short and can miss the lowest arrangement, and the barriers have no image lowering or band bending", "the k-mesh is shifted to leave out the zone's centre, so states at a band's very edge aren't sampled; a negative barrier means that the Fermi level lies in the band, and its size is rough", "VASP supplied the band edges' small steps from the k-mesh to the true extrema, and the spin–orbit shift", "the learned potential was given Y in place of Ho", "the two mixed elements' chemical potentials differ as the energies of formation of InAs and AlAs do, or as nearly as the contact allows", "InAlAs₂ is an ordered crystal, which stands for the alloy with equal parts"], "caution": "Some of these results are doubtful; see the notes after them.", "electron_barrier_eV": 0.28, "hole_barrier_eV": 1.08, "hse06_band_gap_eV": 1.36, "interface_energy_J_per_m2": null, "interface_energy_with_no_reservoir_J_per_m2": null, "values_are": "means over the cells", "cells_without_a_result": 0, "barrier_standard_error_eV": 0.26, "barrier_standard_error_is": "from the difference between a cell's two interfaces", "chemical_potentials_against_the_elements_eV": {"In": -0.37, "Al": -0.85, "As": -0.37, "Ho": 0.0}, "cells": [{"contact_face": "(0001)", "contact_strains_percent": [-2.2, -5.9], "area_angstrom2": 51.8, "formula": "Al12As28Ho26In12", "electron_barrier_eV": 0.43, "hole_barrier_eV": 0.93, "interface_energy_J_per_m2": null, "rough_electron_barriers_at_the_semiconductors_upper_and_lower_faces_from_the_field_in_its_middle_eV": [0.94, -0.07], "depth_of_the_deepest_atom_whose_bonding_differs_from_the_bulks_angstrom": 4.4, "k_mesh": [6, 4, 1], "largest_force_eV_per_angstrom": 0.064, "relaxation_settled": true, "thickest_mixed_layer_angstrom": 4.5, "contact_atoms": 26, "contact_atoms_over_3.6_angstrom_from_the_semiconductors": 5, "structure_from_the_learned_potential": {"lattice_angstrom": [[4.156, 4.156, 0.0], [-8.311, 4.156, 0.0], [1.451, -2.171, 39.364]], "species": ["Ho", "Ho", "Ho", "Ho", "Ho", "As", "As", "As", "Ho", "Ho", "Ho", "Ho", "Ho", "Ho", "In", "In", "In", "As", "As", "As", "Al", "Al", "Al", "As", "As", "As", "In", "In", "In", "As", "As", "As", "Al", "Al", "Al", "As", "As", "As", "In", "In", "In", "As", "As", "As", "Al", "Al", "Al", "As", "As", "As", "In", "In", "In", "As", "Al", "Ho", "Al", "Ho", "Al", "As", "As", "As", "Ho", "Ho", "Ho", "As", "As", "As", "Ho", "Ho", "Ho", "Ho", "Ho", "Ho", "Ho", "Ho", "Ho", "Ho"], "cartesian_positions_angstrom": [[-3.365, 5.358, -16.598], [-0.764, 2.912, -16.625], [2.418, 3.864, -16.392], [-6.624, 4.457, -16.422], [0.019, 6.224, -16.444], [-4.231, 4.113, -14.084], [0.088, 4.2, -14.093], [0.007, 0.004, -13.98], [-2.085, 6.219, -13.45], [-2.056, 2.101, -13.451], [2.086, 2.076, -13.399], [-4.159, 4.152, -11.148], [0.019, 4.16, -11.152], [4.166, 4.158, -11.089], [-2.069, 6.218, -10.359], [-2.07, 2.091, -10.359], [-6.224, 6.235, -10.323], [-4.147, 2.085, -8.669], [-4.135, 6.24, -8.657], [0.001, 2.086, -8.656], [-4.147, 4.161, -7.264], [0.007, 0.008, -7.257], [0.006, 4.168, -7.263], [-6.225, 4.157, -5.926], [2.083, 4.156, -5.926], [-2.071, 4.156, -5.927], [-2.078, 6.233, -4.298], [-6.233, 6.233, -4.298], [-2.078, 2.078, -4.298], [-4.156, 2.078, -2.695], [-4.156, 6.233, -2.695], [0.0, 2.078, -2.695], [-4.156, 4.156, -1.348], [0.0, 0.0, -1.348], [0.0, 4.156, -1.348], [-6.233, 4.156, 0.0], [2.078, 4.156, 0.0], [-2.078, 4.156, 0.0], [-2.078, 6.233, 1.603], [-6.233, 6.233, 1.603], [-2.078, 2.078, 1.603], [-4.156, 2.078, 3.206], [-4.156, 6.233, 3.206], [0.0, 2.078, 3.206], [-4.156, 4.156, 4.554], [0.0, 0.0, 4.554], [0.0, 4.156, 4.554], [-6.213, 4.255, 5.976], [2.122, 4.104, 5.933], [-2.115, 4.121, 5.837], [-2.633, 6.222, 7.331], [-1.849, 2.076, 7.45], [-5.623, 6.316, 7.685], [-0.329, 5.49, 8.712], [0.117, 2.851, 9.33], [-5.659, 3.192, 10.49], [-5.889, 6.507, 10.605], [-2.343, 1.237, 10.642], [-1.628, 4.3, 10.733], [0.453, 0.701, 10.938], [-3.874, 5.24, 11.452], [-0.373, 5.572, 12.43], [0.299, 2.887, 12.892], [-4.246, 7.487, 13.357], [-4.195, 3.669, 14.045], [-1.621, 1.561, 14.556], [-6.109, 5.847, 14.681], [-2.394, 6.143, 15.125], [1.526, 3.988, 16.562], [-7.689, 4.758, 16.694], [-1.853, 3.437, 16.749], [-4.394, 5.712, 17.056], [-0.854, 6.584, 17.37], [-2.932, 7.164, 19.968], [-3.741, 3.916, 20.062], [-1.34, 1.32, 19.714], [-6.307, 6.321, 19.86], [-0.4, 4.599, 19.925]]}, "structure_relaxed_in_r2scan": {"lattice_angstrom": [[4.156, 4.156, 0.0], [-8.311, 4.156, 0.0], [1.408, -2.142, 39.093]], "species": ["Ho", "Ho", "Ho", "Ho", "Ho", "As", "As", "As", "Ho", "Ho", "Ho", "Ho", "Ho", "Ho", "In", "In", "In", "As", "As", "As", "Al", "Al", "Al", "As", "As", "As", "In", "In", "In", "As", "As", "As", "Al", "Al", "Al", "As", "As", "As", "In", "In", "In", "As", "As", "As", "Al", "Al", "Al", "As", "As", "As", "In", "In", "In", "As", "Al", "Ho", "Al", "Ho", "Al", "As", "As", "As", "Ho", "Ho", "Ho", "As", "As", "As", "Ho", "Ho", "Ho", "Ho", "Ho", "Ho", "Ho", "Ho", "Ho", "Ho"], "cartesian_positions_angstrom": [[-3.325, 5.346, -16.531], [-0.695, 2.835, -16.508], [2.448, 3.856, -16.36], [-6.583, 4.443, -16.428], [0.026, 6.198, -16.372], [-4.274, 4.12, -14.083], [0.104, 4.225, -14.075], [0.008, 0.037, -14.016], [-2.096, 6.188, -13.399], [-2.08, 2.165, -13.412], [2.074, 2.089, -13.393], [-4.106, 4.21, -11.226], [-0.044, 4.125, -11.228], [4.144, 4.158, -11.203], [-2.034, 6.313, -10.304], [-2.118, 2.026, -10.319], [-6.24, 6.231, -10.289], [-4.15, 2.08, -8.588], [-4.139, 6.233, -8.626], [-0.023, 2.077, -8.623], [-4.152, 4.162, -7.236], [0.0, -0.0, -7.248], [0.001, 4.151, -7.237], [-6.234, 4.158, -5.917], [2.081, 4.153, -5.917], [-2.076, 4.156, -5.912], [-2.078, 6.233, -4.298], [-6.233, 6.233, -4.298], [-2.078, 2.078, -4.298], [-4.156, 2.078, -2.695], [-4.156, 6.233, -2.695], [0.0, 2.078, -2.695], [-4.156, 4.156, -1.348], [0.0, 0.0, -1.348], [0.0, 4.156, -1.348], [-6.233, 4.156, 0.0], [2.078, 4.156, 0.0], [-2.078, 4.156, 0.0], [-2.078, 6.233, 1.603], [-6.233, 6.233, 1.603], [-2.078, 2.078, 1.603], [-4.156, 2.078, 3.206], [-4.156, 6.233, 3.206], [0.0, 2.078, 3.206], [-4.156, 4.156, 4.554], [0.0, 0.0, 4.554], [0.0, 4.156, 4.554], [-6.217, 4.268, 5.949], [2.108, 4.107, 5.938], [-2.114, 4.15, 5.843], [-2.647, 6.256, 7.367], [-1.891, 2.094, 7.456], [-5.62, 6.294, 7.706], [-0.373, 5.527, 8.756], [0.059, 2.83, 9.367], [-5.648, 3.142, 10.592], [-5.847, 6.474, 10.588], [-2.324, 1.158, 10.557], [-1.611, 4.284, 10.81], [0.451, 0.659, 10.899], [-3.838, 5.203, 11.491], [-0.237, 5.515, 12.441], [0.278, 2.805, 12.823], [-4.263, 7.48, 13.344], [-4.19, 3.65, 14.031], [-1.565, 1.672, 14.614], [-6.124, 5.854, 14.602], [-2.39, 6.213, 15.059], [1.494, 4.034, 16.52], [-7.717, 4.83, 16.652], [-1.898, 3.488, 16.746], [-4.392, 5.819, 16.978], [-0.861, 6.691, 17.336], [-2.948, 7.136, 19.87], [-3.746, 3.923, 19.927], [-1.368, 1.283, 19.654], [-6.355, 6.306, 19.745], [-0.424, 4.563, 19.74]]}}, {"contact_face": "(10-10)", "contact_strains_percent": [3.0, 0.3], "area_angstrom2": 103.6, "formula": "Al24As56Ho44In24", "electron_barrier_eV": 0.13, "hole_barrier_eV": 1.23, "interface_energy_J_per_m2": null, "rough_electron_barriers_at_the_semiconductors_upper_and_lower_faces_from_the_field_in_its_middle_eV": [0.19, 0.07], "depth_of_the_deepest_atom_whose_bonding_differs_from_the_bulks_angstrom": 3.5, "k_mesh": [4, 2, 1], "largest_force_eV_per_angstrom": 0.081, "relaxation_settled": true, "thickest_mixed_layer_angstrom": 6.3, "contact_atoms": 44, "contact_atoms_over_3.6_angstrom_from_the_semiconductors": 7, "structure_from_the_learned_potential": {"lattice_angstrom": [[4.156, 8.311, 0.0], [-8.311, 8.311, 0.0], [1.577, -2.395, 37.86]], "species": ["Ho", "As", "As", "Ho", "Ho", "As", "As", "Ho", "Ho", "As", "Ho", "Ho", "Ho", "As", "In", "As", "As", "As", "Ho", "Ho", "Ho", "Ho", "As", "In", "In", "Ho", "As", "As", "As", "As", "In", "In", "In", "Al", "Al", "Al", "Al", "Al", "Al", "As", "As", "As", "As", "As", "As", "In", "In", "In", "In", "In", "In", "As", "As", "As", "As", "As", "As", "Al", "Al", "Al", "Al", "Al", "Al", "As", "As", "As", "As", "As", "As", "In", "In", "In", "In", "In", "In", "As", "As", "As", "As", "As", "As", "Al", "Al", "Al", "Al", "Al", "Al", "As", "As", "As", "As", "As", "As", "In", "In", "In", "In", "In", "In", "As", "As", "As", "As", "As", "As", "Al", "Al", "Al", "Al", "Ho", "Ho", "Ho", "Ho", "Ho", "Ho", "As", "Al", "As", "As", "As", "Al", "As", "As", "Ho", "Ho", "Ho", "Ho", "Ho", "Ho", "Ho", "Ho", "Ho", "Ho", "Ho", "Ho", "Ho", "Ho", "Ho", "Ho", "Ho", "Ho", "Ho", "Ho", "Ho", "Ho", "Ho", "Ho", "Ho"], "cartesian_positions_angstrom": [[-3.584, 8.398, -17.772], [-1.974, 10.572, -16.542], [-6.198, 7.834, -15.746], [2.07, 5.783, -14.459], [-1.09, 4.143, -14.978], [-2.626, 6.754, -15.273], [-5.507, 11.381, -14.075], [-3.668, 9.273, -14.388], [-0.188, 10.826, -14.352], [1.502, 8.519, -13.875], [-7.243, 9.023, -13.13], [-0.924, 7.063, -12.773], [-4.946, 6.106, -13.59], [-3.701, 14.332, -12.891], [0.757, 4.006, -12.204], [-1.867, 9.908, -12.319], [-2.875, 4.45, -12.684], [-4.826, 8.366, -11.881], [-4.195, 11.63, -11.511], [2.496, 6.81, -11.141], [-2.712, 8.397, -9.994], [2.127, 10.329, -11.565], [0.23, 8.254, -10.023], [-0.916, 12.13, -10.995], [1.261, 2.892, -9.495], [-6.467, 6.65, -10.306], [-0.013, 0.584, -10.07], [-4.145, 6.263, -8.625], [-4.578, 14.074, -8.72], [-4.345, 10.367, -8.741], [0.691, 10.888, -8.961], [-1.709, 5.038, -9.996], [0.956, 6.388, -8.212], [-0.01, 12.643, -7.075], [-4.314, 8.336, -7.236], [-4.198, 12.244, -7.188], [-0.063, -0.291, -7.649], [0.081, 4.056, -7.304], [-0.048, 9.003, -7.205], [-2.12, 12.47, -5.872], [-6.414, 8.296, -6.002], [-6.23, 12.428, -5.822], [2.09, 8.304, -6.082], [-1.997, 4.162, -5.902], [-2.125, 8.358, -5.995], [-2.078, 10.389, -4.298], [-6.233, 6.233, -4.298], [-6.233, 10.389, -4.298], [2.078, 6.233, -4.298], [2.078, 10.389, -4.298], [-2.078, 6.233, -4.298], [0.0, 10.389, -2.695], [-4.156, 6.233, -2.695], [-4.156, 10.389, -2.695], [-4.156, 14.545, -2.695], [0.0, 2.078, -2.695], [0.0, 6.233, -2.695], [0.0, 12.467, -1.348], [-4.156, 8.311, -1.348], [-4.156, 12.467, -1.348], [0.0, 0.0, -1.348], [0.0, 4.156, -1.348], [0.0, 8.311, -1.348], [-2.078, 12.467, 0.0], [-6.233, 8.311, 0.0], [-6.233, 12.467, 0.0], [2.078, 8.311, 0.0], [-2.078, 4.156, 0.0], [-2.078, 8.311, 0.0], [-2.078, 10.389, 1.603], [-6.233, 6.233, 1.603], [-6.233, 10.389, 1.603], [2.078, 6.233, 1.603], [2.078, 10.389, 1.603], [-2.078, 6.233, 1.603], [0.0, 10.389, 3.206], [-4.156, 6.233, 3.206], [-4.156, 10.389, 3.206], [-4.156, 14.545, 3.206], [0.0, 2.078, 3.206], [0.0, 6.233, 3.206], [0.0, 12.467, 4.554], [-4.156, 8.311, 4.554], [-4.156, 12.467, 4.554], [0.0, 0.0, 4.554], [0.0, 4.156, 4.554], [0.0, 8.311, 4.554], [-2.078, 12.418, 5.997], [-6.191, 8.293, 6.008], [-6.216, 12.395, 5.898], [2.088, 8.351, 5.83], [-2.094, 4.131, 5.888], [-2.125, 8.379, 5.928], [1.899, 6.246, 7.316], [-2.508, 6.243, 7.37], [-2.256, 14.497, 7.61], [-1.781, 2.059, 7.448], [-5.852, 10.399, 7.602], [-1.991, 10.354, 7.694], [-0.332, 6.553, 8.768], [-4.523, 14.428, 9.101], [0.327, 2.122, 9.122], [-4.314, 5.952, 9.415], [0.407, 10.001, 9.252], [-3.995, 10.474, 9.621], [-3.03, 3.902, 10.001], [-0.331, 4.406, 9.796], [4.366, 7.764, 10.801], [-2.047, 14.332, 11.404], [-4.755, 12.809, 11.394], [1.175, 7.553, 10.838], [-1.535, 10.898, 11.174], [-0.952, 2.17, 11.656], [-5.57, 9.191, 11.768], [-2.201, 6.184, 11.65], [0.646, 4.85, 12.177], [3.145, 7.658, 13.184], [-3.145, 3.691, 12.734], [-0.984, 8.564, 12.537], [-4.603, 6.92, 13.046], [-2.362, 12.646, 13.57], [-4.366, 11.033, 13.721], [0.603, 1.27, 13.847], [2.966, 5.132, 14.975], [-3.051, 8.641, 14.561], [-0.764, 3.734, 14.734], [0.073, 10.207, 14.693], [-6.704, 7.085, 14.937], [-3.937, 5.211, 15.314], [0.368, 6.866, 14.311], [2.973, 8.696, 16.112], [-6.072, 10.307, 16.16], [-2.698, 11.794, 16.407], [0.91, 4.609, 17.841], [-1.574, 9.568, 18.859], [-3.931, 14.553, 18.073], [-2.509, 3.129, 17.76], [-4.625, 7.804, 17.832], [-4.567, 11.489, 19.568], [1.462, 7.797, 19.165], [-1.029, 13.035, 19.373], [0.555, 1.194, 19.254], [-1.397, 6.776, 16.957], [4.742, 6.411, 21.546], [1.416, 10.842, 21.005], [-4.819, 8.24, 21.224], [1.363, 5.216, 21.521], [-1.746, 10.621, 22.319]]}, "structure_relaxed_in_r2scan": {"lattice_angstrom": [[4.156, 8.311, 0.0], [-8.311, 8.311, 0.0], [1.584, -2.393, 37.534]], "species": ["Ho", "As", "As", "Ho", "Ho", "As", "As", "Ho", "Ho", "As", "Ho", "Ho", "Ho", "As", "In", "As", "As", "As", "Ho", "Ho", "Ho", "Ho", "As", "In", "In", "Ho", "As", "As", "As", "As", "In", "In", "In", "Al", "Al", "Al", "Al", "Al", "Al", "As", "As", "As", "As", "As", "As", "In", "In", "In", "In", "In", "In", "As", "As", "As", "As", "As", "As", "Al", "Al", "Al", "Al", "Al", "Al", "As", "As", "As", "As", "As", "As", "In", "In", "In", "In", "In", "In", "As", "As", "As", "As", "As", "As", "Al", "Al", "Al", "Al", "Al", "Al", "As", "As", "As", "As", "As", "As", "In", "In", "In", "In", "In", "In", "As", "As", "As", "As", "As", "As", "Al", "Al", "Al", "Al", "Ho", "Ho", "Ho", "Ho", "Ho", "Ho", "As", "Al", "As", "As", "As", "Al", "As", "As", "Ho", "Ho", "Ho", "Ho", "Ho", "Ho", "Ho", "Ho", "Ho", "Ho", "Ho", "Ho", "Ho", "Ho", "Ho", "Ho", "Ho", "Ho", "Ho", "Ho", "Ho", "Ho", "Ho", "Ho", "Ho"], "cartesian_positions_angstrom": [[-3.559, 8.368, -17.659], [-2.064, 10.568, -16.383], [-6.192, 7.8, -15.622], [1.993, 5.759, -14.438], [-1.161, 4.198, -14.932], [-2.66, 6.793, -15.104], [-5.513, 11.368, -13.997], [-3.668, 9.266, -14.301], [-0.162, 10.757, -14.321], [1.587, 8.484, -13.662], [-7.301, 9.048, -13.092], [-0.913, 7.01, -12.724], [-4.972, 6.114, -13.429], [-3.716, 14.31, -12.798], [0.672, 4.029, -12.14], [-1.843, 9.929, -12.272], [-2.904, 4.39, -12.669], [-4.923, 8.415, -11.809], [-4.164, 11.618, -11.491], [2.48, 6.883, -11.166], [-2.754, 8.361, -10.055], [2.131, 10.344, -11.448], [0.193, 8.305, -9.888], [-0.931, 12.147, -10.892], [1.34, 2.866, -9.52], [-6.488, 6.69, -10.226], [-0.022, 0.587, -9.987], [-4.156, 6.328, -8.59], [-4.624, 14.1, -8.717], [-4.305, 10.37, -8.736], [0.736, 10.905, -8.882], [-1.729, 5.05, -10.066], [0.914, 6.222, -8.307], [-0.045, 12.692, -7.116], [-4.286, 8.38, -7.219], [-4.218, 12.255, -7.203], [-0.072, -0.299, -7.612], [0.062, 3.933, -7.293], [0.0, 8.867, -7.27], [-2.133, 12.474, -5.879], [-6.4, 8.308, -5.976], [-6.246, 12.43, -5.815], [2.096, 8.304, -6.042], [-2.032, 4.157, -5.91], [-2.094, 8.354, -5.979], [-2.078, 10.389, -4.298], [-6.233, 6.233, -4.298], [-6.233, 10.389, -4.298], [2.078, 6.233, -4.298], [2.078, 10.389, -4.298], [-2.078, 6.233, -4.298], [0.0, 10.389, -2.695], [-4.156, 6.233, -2.695], [-4.156, 10.389, -2.695], [-4.156, 14.545, -2.695], [0.0, 2.078, -2.695], [0.0, 6.233, -2.695], [0.0, 12.467, -1.348], [-4.156, 8.311, -1.348], [-4.156, 12.467, -1.348], [0.0, 0.0, -1.348], [0.0, 4.156, -1.348], [0.0, 8.311, -1.348], [-2.078, 12.467, 0.0], [-6.233, 8.311, 0.0], [-6.233, 12.467, 0.0], [2.078, 8.311, 0.0], [-2.078, 4.156, 0.0], [-2.078, 8.311, 0.0], [-2.078, 10.389, 1.603], [-6.233, 6.233, 1.603], [-6.233, 10.389, 1.603], [2.078, 6.233, 1.603], [2.078, 10.389, 1.603], [-2.078, 6.233, 1.603], [0.0, 10.389, 3.206], [-4.156, 6.233, 3.206], [-4.156, 10.389, 3.206], [-4.156, 14.545, 3.206], [0.0, 2.078, 3.206], [0.0, 6.233, 3.206], [0.0, 12.467, 4.554], [-4.156, 8.311, 4.554], [-4.156, 12.467, 4.554], [0.0, 0.0, 4.554], [0.0, 4.156, 4.554], [0.0, 8.311, 4.554], [-2.077, 12.412, 5.971], [-6.189, 8.307, 6.01], [-6.224, 12.391, 5.911], [2.079, 8.351, 5.822], [-2.1, 4.174, 5.857], [-2.117, 8.424, 5.925], [1.918, 6.255, 7.34], [-2.504, 6.283, 7.376], [-2.206, 14.475, 7.614], [-1.868, 2.09, 7.429], [-5.896, 10.406, 7.677], [-2.009, 10.389, 7.773], [-0.308, 6.412, 8.774], [-4.472, 14.442, 9.094], [0.194, 1.953, 9.108], [-4.269, 5.96, 9.433], [0.44, 9.958, 9.315], [-4.064, 10.559, 9.696], [-3.06, 3.875, 10.06], [-0.312, 4.282, 9.831], [4.445, 7.892, 10.653], [-2.034, 14.382, 11.471], [-4.671, 12.894, 11.45], [1.18, 7.508, 10.822], [-1.533, 10.871, 11.167], [-1.048, 2.112, 11.725], [-5.575, 9.247, 11.874], [-2.166, 6.134, 11.736], [0.635, 4.773, 12.154], [3.286, 7.596, 13.098], [-3.184, 3.676, 12.752], [-0.945, 8.561, 12.478], [-4.539, 6.964, 13.063], [-2.253, 12.568, 13.6], [-4.318, 11.057, 13.717], [0.618, 1.241, 13.843], [2.997, 5.134, 14.954], [-2.952, 8.68, 14.559], [-0.757, 3.766, 14.68], [0.059, 10.222, 14.79], [-6.636, 7.046, 14.937], [-3.861, 5.238, 15.37], [0.458, 6.872, 14.198], [2.988, 8.708, 16.03], [-6.043, 10.3, 16.104], [-2.706, 11.888, 16.39], [0.942, 4.57, 17.731], [-1.497, 9.607, 18.622], [-3.918, 14.597, 17.907], [-2.421, 3.094, 17.688], [-4.567, 7.842, 17.726], [-4.528, 11.471, 19.401], [1.544, 7.81, 19.146], [-1.044, 13.038, 19.164], [0.552, 1.194, 19.113], [-1.203, 6.84, 16.839], [4.656, 6.436, 21.269], [1.351, 10.918, 20.89], [-4.878, 8.196, 21.023], [1.348, 5.126, 21.26], [-1.763, 10.626, 22.114]]}}], "notes_on_the_results": {"why_null": "Values of interface_energy_J_per_m2 and interface_energy_with_no_reservoir_J_per_m2 that aren't known to be sound are left out.", "notes": ["in cells 1 and 2 the two interfaces together are rich in the semiconductor's anions, as the search could choose among a face's endings and add atoms; a real contact with fewer to draw on could have another barrier", "at electron barriers under 0.08 eV the Fermi level is inside r²SCAN's own conduction band, whose electrons may hold the barrier up", "in all of its cells the two crystals have mixed, so the interface isn't abrupt: the barrier there is that of the mixed layer found, and not of the contact's own crystal and face, and the interface energy includes the heat of that reaction, as far as this thin cell and short search let it go", "the search could add or remove atoms at the chemical potentials given, as if from a reservoir", "along (001) this ordered alloy is a stack of pure planes, and the search tried only three of each face's four endings, so which parent compound's layer meets the contact, and a surplus of up to a plane, may come from that limit or from only a slight preference"]}, "run_times": ["structure search with the learned potential PET-MAD, 3 runs (76 to 148 atoms): 432 to 510 s each on 16 vCPUs (AMD EPYC).", "r²SCAN relaxation in our DFT code, 2 runs (78 to 148 atoms): 137 to 471 s each on 16 vCPUs (AMD EPYC, Intel Xeon).", "r²SCAN single point in our DFT code (78 atoms): 582 s on 16 vCPUs (Intel Xeon).", "r²SCAN single point in our DFT code (148 atoms): 303 s on 16 vCPUs (AMD EPYC)."]}